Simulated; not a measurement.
{"formula": "La5As4Br", "space_group": "I4/m", "property": "relaxed structure and formation energy", "method": {"name": "r²SCAN+rVV10", "program": "dft"}, "notes": ["A learned potential took the relaxation's first steps, and DFT finished it. No distortion of lower symmetry was looked for, except any that an order of spins or orbitals brings, so the crystal may be unstable against one.", "The hull is built from a list of measured and predicted phases of these elements, in the same method. Most of those were relaxed by a learned potential and then loosely by DFT, which in a few left the potential's cell as it was.", "The states at the Fermi level are averaged over about 0.1 eV.", "A label such as La1 counts that element's sites, in the structure's order.", "Our list of phases has no other structure of this formula, so none was compared."], "structure": {"cell": {"a": 9.743, "c": 6.153}, "sites": [["La", "2a", 0, 0, 0], ["La", "8h", 0.1875, 0.3952, 0], ["As", "8h", 0.1024, 0.7034, 0], ["Br", "2b", 0, 0, 0.5]], "relaxed_in": "r²SCAN+rVV10", "before_relaxation": {"source": "a calculated one from the Alexandria database", "space_group": "I4/m", "cell": {"a": 9.779, "c": 6.167}, "sites": [["La", "2a", 0, 0, 0], ["La", "8h", 0.1874, 0.3952, 0], ["As", "8h", 0.1025, 0.7032, 0], ["Br", "2b", 0, 0, 0.5]]}}, "values": {"formation_energy_eV_per_atom": -1.858, "energy_above_hull_meV_per_atom": 6, "cohesive_energy_eV_per_atom": 5.35, "band_gap_eV": 0.0, "states_at_fermi_level_per_eV_per_atom": 0.35, "unenhanced_sommerfeld_coefficient_mJ_per_K2_per_mol_of_atoms": 0.82, "density_g_per_cm3": 6.11, "volume_Å3_per_atom": 29.2, "magnetic_order": "none", "dimensions_of_bonding": 3, "is_polar": false, "nearest_neighbours_Å": {"La–As": 2.98, "La–Br": 3.08}, "neighbours": {"La1": "4 As at 3.06 Å and 2 Br at 3.08 Å [LaAs₄Br₂ octahedron]", "La2": "5 As at 2.98 to 3.12 Å and 1 Br at 3.21 Å [LaAs₅Br octahedron, angles 87 to 93°]", "As": "6 La at 2.98 to 3.12 Å", "Br": "6 La (2 at 3.08 and 4 at 3.21 Å)"}, "lowest_mixture_of_other_formulas": [{"formula": "La6As5Br", "space_group": "C2/m", "share_of_atoms": 0.6, "formation_energy_eV_per_atom": -1.872, "structure_is_from": "Alexandria"}, {"formula": "La4As3Br", "space_group": "Cmmm", "share_of_atoms": 0.4, "formation_energy_eV_per_atom": -1.854, "structure_is_from": "Alexandria"}], "energy_above_that_mixture_meV_per_atom": 6}, "notes_on_the_results": {"notes": ["Through its 4 As and 2 Br, La1 shares edges with 12 La, and corners with 6 La (La–Br/As–La 176 to 180°). Through its 5 As and 1 Br, La2 shares edges with 12 La, and corners with 6 La (La–As/Br–La 174 to 180°).", "The formation energy is relative to double hcp La, grey As and solid Br₂.", "The relaxed crystal is itself among the listed phases, one from Alexandria.", "No lower state came from starting with parallel spins."], "on_the_method": {"known_error": "On compounds with a large volume per atom in our tests, it missed measured formation enthalpies by 0.06 eV per atom and volumes by 1.7% on average. Its competing phases and elements may have used any of our builds. Put on one zero, their energies agreed within 0.13 meV per atom in nine of ten, but about one magnetic run in fifty ended in another state."}}, "run_times": {"relaxation_and_ground_state": ["The learned potential PET-MAD, first guess at the structure, which DFT may not use (10 atoms): 23 s on 4 vCPUs (Intel Xeon).", "r²SCAN+rVV10 single point, 5 runs (10 atoms): from 6 s (108 k-points, light settings) to 21 s (108 k-points, spin-polarised, light settings) on 4 vCPUs, summing to 80 s.", "r²SCAN+rVV10 relaxation (10 atoms, 160 k-points, 5 steps): 36 s on 4 vCPUs (Intel Xeon 6975P-C).", "r²SCAN+rVV10 single point with band energies (10 atoms, 160 k-points, bands at 112 k-points): 45 s on 4 vCPUs (Intel Xeon 6975P-C).", "Together these used 12 vCPU-minutes."]}}